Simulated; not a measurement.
{"formula": "SrAg3Pd4O12", "space_group": "Im-3", "property": "magnetic ground state among collinear orders", "method": {"name": "r²SCAN", "program": "dft", "known_error": "On oxides and halides that come out as metals without a U in our tests, it told rightly whether a magnet has a net moment or is an antiferromagnet in 25 of 44, and gave moments to 32 of 38 that have no magnetic order. Its competing phases and elements may have used any of our builds. Put on one zero, their energies agreed within 0.13 meV per atom in nine of ten, but about one magnetic run in fifty ended in another state."}, "notes": ["The moments are spins alone, and a site's is that within a sphere whose radius is about 0.4 of its atom's shortest bond.", "The polarisation is averaged over about 0.1 eV.", "This is the lowest state found from eight collinear starts.", "Without a U, r²SCAN can turn an insulating oxide or halide with moments into a metal.", "r²SCAN can give a metal moments that are too large, or that the real one lacks, and can choose the wrong order."], "caution": "Some of these results are doubtful; see the notes after them.", "structure": {"cell": {"a": 7.693}, "sites": [["Ag", "6b", 0, 0.5, 0.5], ["Sr", "2a", 0, 0, 0], ["Pd", "8c", 0.25, 0.25, 0.25], ["O", "24g", 0, 0.1774, 0.3031]], "relaxed_in": "r²SCAN", "starting_structure": "a calculated one from the Open Quantum Materials Database"}, "values": {"magnetic_order": "ferromagnetic", "kind_of_order_is_decided_in_this_method": false, "net_moment_μB_per_formula_unit": 0.54, "magnetisation_T": 0.028, "site_moments_μB": {"Pd": 0.08}, "spin_polarisation_at_fermi_level_percent": 2}, "ground_state": {"method": "r²SCAN", "program": "dft", "energy_above_hull_meV_per_atom": 30}, "notes_on_the_results": {"notes": ["Its moments are too faint for the states to be ranked, so the kind of order isn't decided.", "The pairs that O bridges at over 140° are Pd–O–Pd at 3.85 Å (140°)."]}}